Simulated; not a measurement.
{"formula": "Zn4SeS3", "space_group": "P-43m", "property": "a dopant's or impurity's charge states, levels and formation energy", "of": {"defect": "Na on Zn's site"}, "series": ["Guests on Zn's site in Zn4SeS3 (P-43m)", "Na on Zn's site in different crystals"], "results": {"r²SCAN": {"method": {"name": "r²SCAN supercell at one k-point, searched from several starting structures in PBEsol, corrected for its size, and set against HSE06's band edges, with the energies of the states that are stable or nearly so from a larger supercell of 96 atoms", "program": "VASP 6.6.1 for the supercells and the alignment of the band edges, and our DFT code for the host's permittivities, gap in HSE06 and competing phases, with our own scripts for the search, the relaxations and the size correction", "known_error": "As it's run here, 23 levels of single acceptors were 0.20 eV from measured ones on average, or 48% of their mean depth, and mostly too deep. It gave no value for 1 more, which may be the harder ones. The tests of the method as it's run here weren't blind: the calculation, and our rules for which values count, were refined after results on those cases had been seen, though nothing was fitted to them. With earlier builds and no larger supercell, a blind test missed our pass mark on 15 acceptors, whose depths were 0.20 eV from measured ones on average (75% of the mean depth), and mostly too large. Localised holes have come out as much as 0.8 eV too deep, which for Zn in Ga₂O₃ was 108% of the measured depth. Formation energies were checked only for 8 interstitial 3d metals in Si, and were 0.43 eV (16%) from measured ones on average, and mostly too low.", "formation_energies": "They are VASP's, all raised by 0.06 eV, which is our DFT code's difference from it on single points at a charge of −1, each with its own elements. That is because VASP's PAW files here are lighter."}, "values": {"host_band_gap_in_HSE06_eV": 3.03, "stable_charges": [0, -1], "further_charges_may_be_stable": true, "transition_levels": [{"charges": "0/-1", "rests_on": "the carrier's orbital in the distorted cell without it, which avoids self-interaction", "above_valence_band_eV": 0.52, "below_conduction_band_eV": 2.51, "kind": "hole localised at the defect"}], "formation_energy_with_fermi_level_at_valence_band_top_eV": {"+1": 1.88, "0": 1.67, "-1": 2.18}, "formation_energy_with_fermi_level_in_mid_gap_eV": 0.67, "growth_for_these_energies": {"favours_the_defect": "most", "chemical_potentials_from_elements_at_0_K_eV": {"Na": -1.93, "Zn": -1.64}, "in_equilibrium_with": ["the phases into which the crystal would decompose, in its place", "solid ZnSe from the Materials Project", "solid Na₂Se₂ from the Materials Project"]}, "unpaired_electrons": {"0": 1, "-1": 0}}, "bader_charges": {"method": "Bader's partition of r²SCAN's density in our DFT code, on VASP's structures and spins, in units of e. They are usually much smaller than formal charges.", "by_the_cell's_charge": {"−1": {"guest": 0.82, "atom_that_it_replaces": 0.93, "nearest_neighbours": [{"element": "Se", "count": 1, "mean_charge": -0.93, "in_the_perfect_crystal": -0.84}, {"element": "S", "count": 3, "mean_charge": -1.06, "in_the_perfect_crystal": -0.97}]}}}, "second_code": {"method": "Our DFT code repeated the stable states in r²SCAN as single points on VASP's structures and spins, with its own PAW files and its own energies of the elements. It then searched each for a lower electronic state, with the spin free and the atoms held. The structures, the band edges, any change in a larger supercell and any hydrogen-like estimate are taken from the first calculation, so those aren't checked. For a localised carrier only the closed shell at its structure was repeated, since its energy is taken from that.", "levels_above_valence_band": {"(0/−1)": {"VASP_eV": 0.52, "dft_eV": 0.51, "difference_as_percent_of_the_gap": -0.2}}, "formation_energy_from_the_elements_in_mid_gap": {"VASP_eV": 0.32, "dft_eV": 0.38, "difference_as_percent": 17.1}, "search_by_charge": {"−1": "It found no state more than 0.05 eV lower."}}}, "HSE06": {"method": {"name": "HSE06 supercell at one k-point, with the atoms relaxed from where r²SCAN left them after a search in PBEsol, and corrected for its size, with r²SCAN's changes of energy in a larger supercell of 96 atoms", "program": "Our DFT code, after the semilocal runs in VASP 6.6.1, with our own scripts for the search, the relaxations and the size correction", "known_error": "As it's run here, 22 levels of single acceptors were 0.12 eV from measured ones on average, or 29% of their mean depth. It gave no value for 2 more, which may be the harder ones. The tests of the method as it's run here weren't blind: the calculation, and our rules for which values count, were refined after results on those cases had been seen, though nothing was fitted to them. It usually binds a localised hole less deeply than the study in r²SCAN does."}, "values": {"host_band_gap_eV": 3.03, "stable_charges": null, "transition_levels": [{"charges": "+1/-1", "above_valence_band_eV": null, "below_conduction_band_eV": null}]}}, "DD-RSH-CAM": {"method": {"name": "DD-RSH-CAM supercell at one k-point, with the atoms relaxed from where r²SCAN left them after a search in PBEsol, and corrected for its size, with r²SCAN's changes of energy in a larger supercell of 96 atoms", "program": "Our DFT code, after the semilocal runs in VASP 6.6.1, with our own scripts for the search, the relaxations and the size correction", "known_error": "As it's run here, 20 levels of single acceptors were 0.53 eV from measured ones on average, or 122% of their mean depth, and mostly too deep. We count that as a miss. It gave no value for 4 more, which may be the harder ones. The tests of the method as it's run here weren't blind: the calculation, and our rules for which values count, were refined after results on those cases had been seen, though nothing was fitted to them. Localised holes have come out over 1 eV too deep, which for Li in MgO is over 150% of the measured depth."}, "values": {"host_band_gap_eV": 3.71, "stable_charges": [3, 1, -1], "further_charges_may_be_stable": true, "transition_levels": [{"charges": "+3/+1", "above_valence_band_eV": 0.22, "below_conduction_band_eV": 3.49}, {"charges": "+1/-1", "above_valence_band_eV": 0.59, "below_conduction_band_eV": 3.12}]}}}, "agreement": "The functionals r²SCAN and DD-RSH-CAM agree that this defect can turn negative (an acceptor level), but not on whether it can also turn positive (a donor level): in r²SCAN it is stable at a charge of 0 and −1; in DD-RSH-CAM at +3, +1 and −1. A level counts here however deep it is, and needn't dope the crystal. Further charges may be stable in each. The defect has no settled list of charges in HSE06. No level has a value in two of them. Levels that aren't settled in HSE06 are left out of this comparison, and may differ more. These results aren't independent: the hybrids start from r²SCAN's structures and spins, or from each other's, and try no other charge, and r²SCAN takes HSE06's band edges.", "formation_energy_from_the_elements_in_mid_gap": {"about": "The guest comes from its element at 0 K, and any atom that it replaces returns to its own, so no compound limits their chemical potentials. The Fermi level is in the middle of HSE06's gap, and each method has its own lowest charge there. The elements have r²SCAN's structures and magnetic orders in each method, but for weak moments and moves worth under 0.05 eV, and any change that r²SCAN found in a larger supercell is added in each. Unless it's noted otherwise, the r²SCAN and rev-vdW-DF2 values are VASP's, shifted by our DFT code's difference from it on single points in r²SCAN. The HSE06 value comes from the same code and supercells as its levels, with no dispersion forces. The rev-vdW-DF2 value comes from single points in VASP on r²SCAN's structures and spins, at each charge within 0.5 eV of the lowest in r²SCAN. HSE06's and rev-vdW-DF2's formation energies haven't been checked against measurements.", "r²SCAN": {"program": "VASP, shifted towards our DFT code", "charge": -1, "energy_eV": 0.38}, "HSE06": {"program": "our DFT code", "charge": -1, "energy_eV": 0.66, "by_charge_with_fermi_level_at_valence_band_top_eV": {"−1": 2.18}}, "rev-vdW-DF2": {"program": "VASP, shifted towards our DFT code", "charge": -1, "energy_eV": 0.49}, "agreement": {"on_the_sign": "they agree", "spread_eV": 0.28, "spread_as_percent_of_the_mean_size": 55}}, "explaining_quantities": {"about": "These are for the first supercell, and the charges that came out stable, except those whose energy is only an estimate. Each functional relaxes from the last one's structure, and stops once it's predicted to gain under 8 meV more (16 in r²SCAN, after its first step), so distances may be a few hundredths of an Å off its own minimum, or still the last one's. One k-point can split bonds that should be equal, by as much as 6% for a soft centre in a narrow gap, and so a splitting of that size doesn't show a real distortion. A guest's move off its site may be false too. Orbitals are Kohn–Sham ones at the supercell's one k-point, which misses the band edges, and count from that functional's own valence-band top with no correction for the cell's charge, so they aren't transition levels. The nearest atoms needn't all be bonded.", "host_band_edges_on_r²SCAN's_structure_with_the_mean_potentials_aligned": {"r²SCAN": {"valence_band_top_eV": 0.0, "conduction_band_bottom_eV": 2.4}, "HSE06": {"valence_band_top_eV": -0.42, "conduction_band_bottom_eV": 2.62}}, "host_static_permittivity_in_r²SCAN_principal_values": [8.8, 8.8, 8.8], "r²SCAN": {"moments_and_shares": "within VASP's atomic spheres", "nearest_atoms_of_the_replaced_atom_Å": {"S": [2.34, 2.34, 2.34], "Se": [2.42]}, "by_charge": {"0": {"nearest_atoms_Å": {"S": [2.55, 2.55, 2.56], "Se": [2.76]}, "guest_off_its_site_Å": 0.05, "largest_move_of_a_host_atom_Å": 0.38, "percent_of_the_trapped_carrier_on_the_guest": 1}, "-1": {"no_atom_moved_in_this_functional": true, "nearest_atoms_Å": {"S": [2.56, 2.56, 2.56], "Se": [2.66]}, "guest_off_its_site_Å": 0.15, "largest_move_of_a_host_atom_Å": 0.27, "the_cell's_moment_μB": 0, "highest_filled_orbital": {"eV": -0.16, "percent_on_the_guest": 1}, "lowest_empty_orbital": {"eV": 3.83, "percent_on_the_guest": 0}}}}, "HSE06": {"moments_and_shares": "Hirshfeld's and Voronoi's, in our DFT code", "nearest_atoms_of_the_replaced_atom_Å": {"S": [2.34, 2.34, 2.34], "Se": [2.42]}, "by_charge": {"+1": {"is_settled": false, "nearest_atoms_Å": {"S": [2.56, 2.57, 2.58, 3.2, 3.2], "Zn": [2.92, 2.97, 3.04]}, "guest_off_its_site_Å": 1.5, "largest_move_of_a_host_atom_Å": 0.9, "the_cell's_moment_μB": 0, "highest_filled_orbital": {"eV": -0.26, "percent_on_the_guest": 2}, "lowest_empty_orbital": {"eV": 2.86, "percent_on_the_guest": 1}}, "-1": {"is_settled": false, "nearest_atoms_Å": {"S": [2.54, 2.54, 2.54], "Se": [2.64]}, "guest_off_its_site_Å": 0.14, "largest_move_of_a_host_atom_Å": 0.25, "the_cell's_moment_μB": 0, "highest_filled_orbital": {"eV": -0.18, "percent_on_the_guest": 4}, "lowest_empty_orbital": {"eV": 4.51, "percent_on_the_guest": 1}}}}, "DD-RSH-CAM": {"moments_and_shares": "Hirshfeld's and Voronoi's, in our DFT code", "nearest_atoms_of_the_replaced_atom_Å": {"S": [2.34, 2.34, 2.34], "Se": [2.42]}, "by_charge": {"+3": {"nearest_atoms_Å": {"S": [2.63, 2.63, 2.65, 2.91, 2.92, 2.99], "Zn": [2.74, 2.85, 2.86], "Se": [3.12]}, "guest_off_its_site_Å": 2.0, "largest_move_of_a_host_atom_Å": 1.49, "the_cell's_moment_μB": 0, "highest_filled_orbital": {"eV": -0.19, "percent_on_the_guest": 1}, "lowest_empty_orbital": {"eV": 3.08, "percent_on_the_guest": 0}}, "+1": {"nearest_atoms_Å": {"S": [2.54, 2.56, 2.57], "Zn": [2.91, 2.96, 3.02]}, "guest_off_its_site_Å": 1.52, "largest_move_of_a_host_atom_Å": 0.91, "the_cell's_moment_μB": 0, "highest_filled_orbital": {"eV": -0.18, "percent_on_the_guest": 2}, "lowest_empty_orbital": {"eV": 3.43, "percent_on_the_guest": 1}}, "-1": {"nearest_atoms_Å": {"S": [2.52, 2.52, 2.52], "Se": [2.61]}, "guest_off_its_site_Å": 0.14, "largest_move_of_a_host_atom_Å": 0.23, "the_cell's_moment_μB": 0, "highest_filled_orbital": {"eV": -0.12, "percent_on_the_guest": 4}, "lowest_empty_orbital": {"eV": 5.16, "percent_on_the_guest": 1}}}}}, "structure": {"host": {"relaxed_in": "r²SCAN", "relaxed_by": "our DFT code", "cell": {"a": 5.459}, "sites": [["Zn", "4e", 0.2564, 0.2564, 0.2564], ["Se", "1a", 0, 0, 0], ["S", "3c", 0, 0.5, 0.5]], "starting_structure": "an ordered model of a disordered alloy, made by putting other elements into a structure from the Materials Project or the Crystallography Open Database and relaxing it with the learned potential PET-OMat"}, "defect_in_r²SCAN": {"supercell_vectors_Å": [[-5.459, -5.459, 5.459], [-5.459, 5.459, 5.459], [-5.459, 0.0, -10.918]], "the_16_nearest_atoms_from_the_guest_by_charge_Å": {"0": [["S", 1.44, -1.51, 1.47], ["S", 1.42, 1.49, -1.52], ["S", -1.53, 1.46, 1.44], ["Se", -1.62, -1.56, -1.6], ["Zn", 2.66, 0.01, 2.69], ["Zn", 2.65, 2.72, -0.01], ["Zn", -0.05, 2.71, 2.68], ["Zn", 2.69, 0.07, -2.77], ["Zn", 2.71, -2.79, 0.07], ["Zn", -2.8, 0.06, 2.72], ["Zn", 0.04, -2.79, 2.74], ["Zn", 0.02, 2.75, -2.8], ["Zn", -2.82, 2.75, 0.06], ["Zn", 0.09, -2.82, -2.82], ["Zn", -2.86, -2.82, 0.11], ["Zn", -2.87, 0.13, -2.85]], "-1": [["S", -1.66, 1.4, 1.36], ["S", 1.38, -1.65, 1.38], ["S", 1.36, 1.41, -1.65], ["Se", -1.54, -1.52, -1.54], ["Zn", 2.58, -0.12, 2.59], ["Zn", -0.15, 2.61, 2.58], ["Zn", 2.59, 2.62, -0.14], ["Zn", 2.59, -0.04, -2.91], ["Zn", -2.93, -0.05, 2.57], ["Zn", 2.59, -2.93, -0.07], ["Zn", -0.07, -2.93, 2.59], ["Zn", -2.94, 2.62, -0.08], ["Zn", -0.07, 2.63, -2.94], ["Zn", -0.12, -2.87, -2.89], ["Zn", -2.89, -2.88, -0.13], ["Zn", -2.89, -0.11, -2.9]]}}}, "notes": {"on all the methods": ["Charges from +3 to −1 were calculated, in a supercell of 48 atoms whose images lie 9.5 Å apart. There, at one mean-value k-point, away from Γ, VASP relaxed 44 defect structures with PBEsol, and then, with r²SCAN, the best at each charge that the defect held. A relaxation stops, often at its first step in the second functional, once it is predicted to gain under 4 meV more in the first or 8 meV in the second (16 after its first step), and that gain is counted. One that runs out of steps may have up to 50 meV left. The size correction (after Kumagai and Oba) uses a static permittivity of 8.8. Of the structures in PBEsol, 16 began from random distortions, at charges of +1 and −1, and one of these came to no usable end. Where PBEsol left other forms near the best there, the lowest few were relaxed in r²SCAN too. Last, five in PBEsol began from the best structure of a nearby charge. That stage found no clearly lower state that is counted.", "Only the nearest neighbours are listed, so longer bonds may be left out.", "Every value leaves out spin–orbit coupling, which in r²SCAN narrows the host's gap by 0.05 eV (2%).", "The host was relaxed with its symmetry kept. On a coarser k-mesh that both codes took, VASP's gap with the supercell's PAW files differs from our DFT code's in HSE06 by −0.020 eV (−0.7%), and in DD-RSH-CAM by −0.018 eV (−0.5%).", "DD-RSH-CAM's share of exact exchange comes from the electronic permittivity in r²SCAN, and wasn't made self-consistent. Fitted to the screening in the random-phase approximation on r²SCAN's bands, its inverse range is 1.28 Å⁻¹.", "The search can still miss a lower structure. In 91 settled defects of a random sample, twelve further random starting structures at each charge that they held lowered the least energy at some Fermi level by over 0.1 eV in 11, in r²SCAN's first supercell. The median of those falls was 0.4 eV (17% of the gap), and the largest 1.9 eV. Counting unstable charges too, 27 of 424 states fell by over 0.1 eV. This record's values include no such further random structures.", "To scale any error here, 0.1 eV is 3.3% of this crystal's gap in HSE06. The tests and other runs of ours that the methods' notes cite mostly used earlier builds of the programs."], "on r²SCAN": ["Aligned by the mean electrostatic potential, HSE06's valence-band top lies 0.42 eV below r²SCAN's, and its conduction-band bottom 0.22 eV above r²SCAN's, whose gap is 2.40 eV with the supercell's settings. Unless it is said below, a deep level stays put while those edges move, so its depth changes by that edge's shift.", "With r²SCAN, VASP also relaxed the states that are stable or nearly so in a larger supercell, of 96 atoms whose images lie 13.4 Å apart, and corrected them likewise. That changed their energies by −0.09 eV at +1, −0.03 eV at 0 with the hole trapped and 0.00 eV at −1. The results include those changes, while the structures are the first cell's. Any other charge takes the change of the nearest one that was repeated without a trapped carrier. Counting from the valence-band top, the first cell alone gave (0/−1) at 0.49 eV.", "At the level (0/−1) the hole is localised on a single Se (one with 1 Na and 3 Zn neighbours). Its energy is taken from the orbital that it empties, in the distorted cell with that orbital filled, since r²SCAN would spread it out, and moves with the valence-band top from r²SCAN to HSE06. It isn't known whether the defect can turn positive, since no starting structure put a second hole into the first one's distortion.", "At a charge of −1, it has 3 S at 2.56 Å and 1 Se at 2.66 Å, where Zn had 3 S at 2.34 Å and 1 Se at 2.42 Å. At a charge of 0 the defect has the localised hole. 58% of its orbital is on one Se. The Se's 3 bonds to Zn, of 2.38 Å, lengthen by 0.07 Å, and its bond to Na, of 2.66 Å, lengthens by 0.11 Å. The Se moves 0.25 Å relative to those neighbours.", "At a charge of +1 it or the atoms near it can rearrange, but the best such structure that was found misses being stable by 0.21 eV where it comes nearest: it has 3 S at 2.56 to 2.59 Å and 3 Zn at 2.92 to 3.04 Å, where Zn had 3 S at 2.34 Å and 1 Se at 2.42 Å (of which 1 Se is now 3.29 Å away), and lies 1.5 Å off the site, and one Se atom has moved 0.9 Å towards the defect's site, and one S and one Se have formed a bond of 2.28 Å.", "These energies put the crystal 8 meV per atom above its competing phases of other formulas, which is within the functional's error, so it is taken as level with them, which narrows the chemical potentials' range or fixes them.", "The following capture's numbers are only for information, and aren't settled, since the carrier is loosely trapped, and in an earlier test in GaN such a one's emission came out 0.8 eV too low, or 23% of its gap. At a charge of 0 the defect can capture an electron from the conduction-band bottom, which frees 2.52 eV. The atoms then move, by 3.7 amu^½ Å in mass-weighted distance, and give 0.38 eV to phonons, so the emission peaks at 2.14 eV. That relaxation includes its change of +0.06 eV from the first supercell to the larger one in r²SCAN. Of the first supercell's 0.32 eV, 0.07 eV is the correction for the cell's size, mostly for the ions' polarisation beyond it. The motion and its forces are only those within the cell. By the forces that set off that motion, the phonons' mean energy is 25 meV, and so the Huang–Rhys factor is 15. That makes the band 0.23 eV wide at half its height in the cold, and 0.34 eV at 300 K. The two states' parabolas cross 3.0 eV up, which is the classical barrier to capture without light. Any error in HSE06's gap passes into these energies.", "With the Fermi level less than 0.85 eV below the conduction-band bottom its energy is below zero, so it would form until it had pushed the Fermi level back.", "In GaN, two holes that spread as far over their neighbours as this one still came out about 0.2 eV too deep, or 6% of its gap, in the larger supercell. HSE06 often makes so wide a gap too narrow, by a few tenths of an eV or, in the widest, by over 2 eV, so levels may lie further from one edge or both than is given, and one just inside the true gap may be missed. The edges' error also passes into the formation energies of charged states, and of those with a shallow or localised carrier.", "The chemical potentials rest on energies at 0 K in r²SCAN, by our DFT code, of the elements, the host and any competing phases, each relaxed within its symmetry and searched for lower magnetic states in small cells. Those phases were picked from lists of known and predicted crystals by earlier calculations and learned potentials' estimates, so one may have been missed. Unmeasured cells that seem to be only the host with a little of the guest weren't counted.", "The formation energy depends only on the difference between the two chemical potentials, and other pairs may give the same."], "on HSE06": ["Our DFT code then relaxed the perfect cell and six of the defect's structures in HSE06, on the same lattice. The perfect cell's atoms hardly moved. The valence-band top and the gap of 3.03 eV are HSE06's by our DFT code for the crystal's own cell, whose atoms were relaxed likewise, but on a k-mesh and with its symmetry kept. That hardly changed the gap.", "At each structure's end our DFT code searched for a lower electronic state, with the net spin free. The atoms were held in that search, so it can miss a state that is lower only once they have moved. For the states that count it found none more than 0.03 eV lower.", "With r²SCAN, VASP also relaxed the states that are stable or nearly so in a larger supercell, of 96 atoms whose images lie 13.4 Å apart, and corrected them likewise. That changed their energies by −0.09 eV at +1, −0.03 eV at 0 and 0.00 eV at −1. HSE06 wasn't run in that cell, and its energies at those charges are given the same changes. Any other charge takes the change of the nearest one that was repeated without a trapped carrier. Where its own hole is spread and not trapped, that state takes the change of the one without it.", "As the Fermi level rises through the gap, the defect's charge seems to go from +1 to −1. (+1/−1) isn't settled: at a charge of 0, the study in r²SCAN, with self-interaction taken out, traps its hole, and the hybrid binds it less than that study does, and by under 0.6 eV if at all, starting from a structure from that study. Whatever that state's energy, the charges +1 and −1 cross 0.23 eV above the valence-band top and 2.80 eV below the conduction-band bottom, so the acceptor level is at least that deep. The charge of +1 may not be stable at all, since the state at a charge of 0 may lie lower.", "Counting from the valence-band top, the study from r²SCAN's energies, in the same gap, has (0/−1) at 0.52 eV. That study's energy at a charge of 0 isn't plain r²SCAN's, whose self-interaction tends to spread a carrier. The trapped hole's energy is taken from its orbital, as calculated in the same structure without that carrier.", "At a charge of −1, it has 3 S at 2.54 Å and 1 Se at 2.64 Å, where Zn had 3 S at 2.34 Å and 1 Se at 2.42 Å. At a charge of +1, it has 5 S at 2.56 to 3.20 Å, 3 Zn at 2.92 to 3.04 Å and 1 Se at 3.27 Å, where Zn had 3 S at 2.34 Å and 1 Se at 2.42 Å, and lies 1.5 Å off the site, and one Se atom has moved 0.9 Å towards the defect's site, and one S and one Se have formed a bond of 2.24 Å.", "At a charge of +3 it can rearrange, but the best such structure that was found misses being stable by 0.22 eV where it comes nearest: it has 6 S at 2.64 to 3.01 Å, 3 Zn at 2.77 to 2.91 Å and 1 Se at 3.14 Å, where Zn had 3 S at 2.34 Å and 1 Se at 2.42 Å, and lies 2.0 Å off the site, and one Se atom has moved 1.4 Å towards the defect's site, and one S and one Se have formed a bond of 2.24 Å.", "The defect's own relaxation in HSE06 gained 1.31 eV at +3, 0.07 eV at +2, 0.01 eV at +1 and 0.00 eV at −1. With self-interaction taken out, the study in r²SCAN traps a hole 0.52 eV from the valence-band top, at a charge of 0. Methods can differ by half an eV or more on such a carrier, even on one structure.", "These further numbers aren't settled. A state at a charge of 0 isn't counted, since a carrier is bound less than in r²SCAN with its self-interaction taken out. If it is counted, then by HSE06's own states, at +3, +2, +1, 0 and −1, the metastable (0/−1) lies 0.21 eV above the valence-band top. The energy of so spread a hole depends on the cell. At its one k-point, the perfect crystal's highest filled level lies 0.51 eV below the valence-band top, and the hole gains up to 0.13 eV by exchange with itself.", "No starting structure put a second hole into the first one's distortion, so a state with two may lie lower than any here, which would deepen its level or add one.", "HSE06 often makes so wide a gap too narrow, by a few tenths of an eV or, in the widest, by over 2 eV, so levels may lie further from one edge or both than is given, and one just inside the true gap may be missed.", "This Na has no valence electron left to give once the defect's charge is −1, so at +1 the further holes are on the host's atoms."], "on DD-RSH-CAM": ["Our DFT code then relaxed the perfect cell and six of the defect's structures in DD-RSH-CAM, on the same lattice. The perfect cell's atoms hardly moved. The valence-band top and the gap of 3.71 eV are DD-RSH-CAM's by our DFT code for the crystal's own cell, whose atoms were relaxed likewise, but on a k-mesh and with its symmetry kept. That widened the gap by 0.01 eV. DD-RSH-CAM's share of exact exchange falls from 100% at short range to 18% at long range, which is the inverse of the crystal's electronic permittivity, and is half way between at 0.4 Å.", "At each structure's end our DFT code searched for a lower electronic state, with the net spin free. The atoms were held in that search, so it can miss a state that is lower only once they have moved. For the states that count it found none more than 0.03 eV lower.", "With r²SCAN, VASP also relaxed the states that are stable or nearly so in a larger supercell, of 96 atoms whose images lie 13.4 Å apart, and corrected them likewise. That changed their energies by −0.09 eV at +1, −0.03 eV at 0 and 0.00 eV at −1. DD-RSH-CAM wasn't run in that cell, and its energies at those charges are given the same changes. Any other charge takes the change of the nearest one that was repeated without a trapped carrier. Where its own hole is spread and not trapped, that state takes the change of the one without it.", "As the Fermi level rises through the gap, the defect's charge goes from +3 to +1, then −1. (+3/+1) lies 0.22 eV above the valence-band top and 3.49 eV below the conduction-band bottom. It takes more than one electron at once (negative U), and there the charge +2 lies 0.35 eV higher. (+1/−1) lies 0.59 eV above the valence-band top and 3.12 eV below the conduction-band bottom. It takes more than one electron at once, but there the charge 0 lies 0.01 eV higher, so near that a negative U isn't shown.", "Counting from the valence-band top, the study from r²SCAN's energies, in HSE06's gap of 3.0 eV, has (0/−1) at 0.52 eV. That puts (0/−1) 2.52 eV below HSE06's conduction-band bottom. That study's energy at a charge of 0 isn't plain r²SCAN's, whose self-interaction tends to spread a carrier. The trapped hole's energy is taken from its orbital, as calculated in the same structure without that carrier.", "At a charge of −1, it has 3 S at 2.52 Å and 1 Se at 2.61 Å, where Zn had 3 S at 2.34 Å and 1 Se at 2.42 Å. At a charge of +1, it has 3 S at 2.56 Å and 3 Zn at 2.91 to 3.02 Å, where Zn had 3 S at 2.34 Å and 1 Se at 2.42 Å (of which 1 Se is now 3.27 Å away), and lies 1.5 Å off the site, and one Se atom has moved 0.9 Å towards the defect's site, and one S and one Se have formed a bond of 2.24 Å. At a charge of +3, it has 6 S at 2.63 to 2.99 Å, 3 Zn at 2.74 to 2.86 Å and 1 Se at 3.12 Å, where Zn had 3 S at 2.34 Å and 1 Se at 2.42 Å, and lies 2.0 Å off the site, and one Se atom has moved 1.5 Å towards the defect's site, and one S and one Se have formed a bond of 2.23 Å.", "The defect's own relaxation in DD-RSH-CAM gained 1.54 eV at +3, 0.14 eV at +2, 0.04 eV at +1, 0.02 eV at 0 and 0.01 eV at −1. With self-interaction taken out, the study in r²SCAN traps a hole 0.52 eV from the valence-band top, at a charge of 0. Methods can differ by half an eV or more on such a carrier, even on one structure.", "The following capture's numbers are only for information, and aren't settled, since one of its two states isn't counted as stable. At a charge of 0 the defect can capture an electron from the conduction-band bottom, which frees 3.13 eV. The atoms then move, by 4.3 amu^½ Å in mass-weighted distance, and give 0.41 eV to phonons, so the emission peaks at 2.72 eV. Of that relaxation, 0.07 eV is the correction for the cell's size, mostly for the ions' polarisation beyond it. The motion and its forces are only those within the cell. By the forces that set off that motion, the phonons' mean energy is 26 meV, and so the Huang–Rhys factor is 16. That makes the band 0.25 eV wide at half its height in the cold, and 0.36 eV at 300 K. The two states' parabolas cross 4.5 eV up, which is the classical barrier to capture without light. Any error in DD-RSH-CAM's gap passes into these energies. This capture is at the level (0/−1), 0.58 eV above the valence-band top and 3.13 eV below the conduction-band bottom. That isn't among the levels above, since the state at a charge of 0 misses being stable by 0.01 eV where it comes nearest. In that state, with one unpaired electron and 63% of the atoms' spin on one Se, it has 3 S at 2.52 Å and 1 Se at 2.77 Å, where Zn had 3 S at 2.34 Å and 1 Se at 2.42 Å.", "That near the valence-band top, and at so high a charge, (+3/+1) may not lie in the gap at all, given the error of the correction for the cell's size.", "No starting structure put a second hole into the first one's distortion, so a state with two may lie lower than any here, which would deepen its level or add one.", "At a charge of +3 it has moved so far that it is really an interstitial beside a vacancy.", "This Na has no valence electron left to give once the defect's charge is −1, so at +1 and +3 the further holes are on the host's atoms."]}, "run_times": ["HSE06 single point, with a search for lower states, in our DFT code (48 atoms): 111 s on 8 vCPUs (AMD EPYC).", "HSE06 relaxation, with a search for lower states, in our DFT code, 8 runs (48 atoms): 55 to 1,118 s each on 8 vCPUs (AMD EPYC, Intel Xeon).", "HSE06 band edges of the host in our DFT code (8 atoms): 5 s on 16 vCPUs (AMD EPYC).", "HSE06 relaxation of the host's own cell in our DFT code (8 atoms): 12 s on 8 vCPUs (AMD EPYC).", "HSE06 band edges of the host in our DFT code (8 atoms): 9 s on 8 vCPUs (AMD EPYC).", "DD-RSH-CAM single point, with a search for lower states, in our DFT code, 2 runs (48 atoms): 79 to 128 s each on 8 vCPUs (AMD EPYC, Intel Xeon).", "DD-RSH-CAM relaxation, with a search for lower states, in our DFT code, 8 runs (48 atoms): 63 to 1,443 s each on 8 vCPUs (AMD EPYC, Intel Xeon).", "DD-RSH-CAM band edges of the host in our DFT code (8 atoms): 8 s on 16 vCPUs (AMD EPYC).", "DD-RSH-CAM relaxation of the host's own cell in our DFT code (8 atoms): 11 s on 8 vCPUs (AMD EPYC).", "DD-RSH-CAM band edges of the host in our DFT code (8 atoms): 12 s on 8 vCPUs (AMD EPYC).", "HSE06 single point of a reference in our DFT code, 2 runs (1 to 2 atoms): 14 to 15 s each on 8 vCPUs (AMD EPYC).", "r²SCAN single point, with a search for lower states, in our DFT code, 3 runs (48 atoms): 29 to 44 s each on 8 vCPUs (AMD EPYC, Intel Xeon).", "r²SCAN single point of a reference in our DFT code, 2 runs (1 to 2 atoms): 3 to 4 s each on 8 vCPUs (AMD EPYC)."]}